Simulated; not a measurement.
{"step": "Ir(cod)(Cp)* + O* → Ir(cyclo[CCH2CH2CHCHCH2CH2CH])(Cp)* + OH*", "abbreviations": {"cod": "1,5-cyclooctadiene, C8H12", "Cp": "cyclopentadienyl, C5H5"}, "face": "Ir(111)", "about": "Part of a network of reactions for the thermal atomic layer deposition of Ir on itself. The slab was cut from the crystal at rev-vdW-DF2's lattice (a = 3.859 Å), and is 11.1 Å thick, with its lowest 67% of atoms held. In rev-vdW-DF2's tests of this slab with Cl, CO and an adatom, a finer k-mesh than the energies' moved an energy of adsorption by up to 0.02 eV (1.0%), a wider cell (where the site was the same) by 0.05 eV (2.3%), and more held layers by 0.06 eV (2.9%), where the percentages are of those energies' mean size.", "method": "Plane-wave PAW DFT in our DFT code. rev-vdW-DF2 made the structures and vibrations, from starts that learned potentials proposed, and r²SCAN+rVV10, optB88-vdW and RPBE are single points on those structures. optB88-vdW is close kin to rev-vdW-DF2, so their agreement shows little, and RPBE has no dispersion, so it binds large fragments too weakly. A star marks what is adsorbed. Each fragment is alone in its cell on a clean face, where a film that grows is crowded and rough. Energies are electronic, with no zero-point energy unless they say so. The slab is Ir150, with its lowest 100 atoms held, in a cell of 1.61 nm² by 30 Å, with a dipole correction. Its k-mesh is 2×2 shifted for structures and 3×3 shifted for energies, which are extrapolated from a Gaussian smearing of 0.2 eV. Each energy had a search for lower electronic states. rev-vdW-DF2's also tested for a magnet, and the other methods have spin only where it found one. Wavenumbers are with the slab held still, so by the reduced mass the stretch of a bond to one of its atoms is too low, by up to about half where that atom is much the lighter. Reactants and products are each at their lowest found, and apart, from runs that aren't among those timed here. For a metal complex that any cycle doses, a whole silane, H2, O2, O3 and N2O, that is only among the forms in which it lands from the gas. Atoms count as bonded within 1.22 times the sum of their covalent radii plus 0.1 Å, and hollows of different stacking aren't told apart.", "search": "The learned potential PET-MAD began 18 scans and 40 guesses with the bonds half made, and refined the lowest, which it also tried at 24 other places. Another learned potential climbed from 32 copies of the lowest tops. DFT tried 2 of the lowest paths, and a lower one may exist. Moves between sites and conformers are taken to be faster than the step. One calculator jumped between all these structures, which is the likely cause of any warning on its trajectory's energy.", "known_errors": ["Against 15 barriers of small molecules on Ru, Rh, Ir and NiAl, derived from measurements (three are those of functionals that match molecular beams, one of them RPBE), the mean absolute error was 0.41 eV (46% of the mean size) in rev-vdW-DF2, 0.50 (55%) in r²SCAN+rVV10, 0.35 (39%) in optB88-vdW and 0.16 (18%) in RPBE. On average rev-vdW-DF2 put the 7 from the gas 0.56 eV (77%) too low, the 5 splittings on the surface 0.29 eV (31%) too low and the 3 recombinations 0.28 eV (22%) too high. In rev-vdW-DF2, 29 differences between them of over 0.2 eV (0.87 on average) were 58% off, and 86% had the right sign. So rev-vdW-DF2 missed our pass mark (0.2 eV and 25%, with differences under 50% off and 85% right in sign). RPBE met it. Trends between faces are barely tested. No measured case had a halogen, a precursor or a large ligand, or was on Mo or a silicide.", "In all 26 whole reactions that were checked against tabulated enthalpies (of metal halides, carbonyls and RuO₄), all four methods put the way from the gaseous precursor to the film too far uphill, by a mean 1.6 to 1.9 eV a molecule (47% to 57% of the mean size). Their spread doesn't show this error, and how it's shared among the steps is unknown.", "A random 162 steps were searched again on PET-MAD alone, about three times as hard and from another seed. In rev-vdW-DF2 its top was over 0.1 eV lower (about 14% of a typical barrier) in 24, and that much higher in 11. Only 10 of the lower ones were converged saddles that lead to the products, and those were at most 0.5 eV lower.", "As a test of the program alone, VASP made r²SCAN+rVV10 single points on the same structures for 1099 steps of smaller fragments without spin. Its barriers differed from our DFT code's by a mean 0.004 eV (0.6% of their mean size), and by at most 0.03."], "outcome": "The top is a saddle that was converged on DFT's forces, with a negative curvature along its mode. DFT relaxations from its two sides gave the structures before and after it. Those could stop at 0.05 eV/Å, so either may be a shelf and no true minimum.", "top_above_the_reactants_eV": {"optB88-vdW": 0.75, "RPBE": 1.04}, "reaction_energy_eV": {"rev-vdW-DF2": -2.41, "r²SCAN+rVV10": -2.71, "optB88-vdW": -2.24, "RPBE": -1.22, "range": "1.49 eV, 69% of their mean size (0.47 eV without RPBE)", "signs": "agree"}, "rates": {"about": "By transition-state theory, at kT/h over the highest in free energy of the top and the two sides, with no tunnelling, diffusion or count of equivalent paths. Where two fragments meet, a constant is per site, and is to be multiplied by both coverages. The adsorbate's atoms vibrate harmonically on a rigid slab, with imaginary modes and those under 50 cm⁻¹ raised to that, which understates the entropy of what is loosely bound.", "°C": [200, 300, 400], "forward": {"rev-vdW-DF2_zero_point_change_to_the_top_eV": -0.11, "rev-vdW-DF2_prefactor_over_the_top_at_300_°C_per_s": "1.0e+13", "log10_rate_constant_per_s": {"rev-vdW-DF2": [6.3, 7.5, 8.4], "r²SCAN+rVV10": [6.3, 7.5, 8.4], "optB88-vdW": [6.1, 7.3, 8.2], "RPBE": [3.1, 4.9, 6.1], "range": [3.2, 2.6, 2.3], "range_without_RPBE": [0.2, 0.2, 0.2]}}, "backward": {"rev-vdW-DF2_zero_point_change_to_the_top_eV": -0.14, "rev-vdW-DF2_prefactor_over_the_top_at_300_°C_per_s": "2.2e+14", "log10_rate_constant_per_s": {"rev-vdW-DF2": [-17.7, -12.0, -8.1], "r²SCAN+rVV10": [-20.9, -14.7, -10.3], "optB88-vdW": [-16.1, -10.7, -7.0], "RPBE": [-8.2, -4.2, -1.4], "range": [12.7, 10.5, 8.9], "range_without_RPBE": [4.8, 4.0, 3.3]}}}, "in_rev-vdW-DF2": {"apart": {"Ir(cod)(Cp)*": "C to 1 Ir", "O*": "O to 3 Ir", "Ir(cyclo[CCH2CH2CHCHCH2CH2CH])(Cp)*": "Ir to 4 Ir; C to 1 Ir (×5)", "OH*": "O to 2 Ir"}, "along_the_path": {"before": {"eV_against_the_top_on_the_structures_mesh": -0.71, "parting_C4–H5_Å": 1.2, "forming_H5–O32_Å": 2.54, "bonded": "C to 1 Ir; O to 3 Ir"}, "top": {"eV_against_the_top_on_the_structures_mesh": 0.0, "parting_C4–H5_Å": 1.49, "forming_H5–O32_Å": 1.38, "bonded": "C to 1 Ir; H to 1 Ir; O to 2 Ir"}, "after": {"eV_against_the_top_on_the_structures_mesh": -0.53, "parting_C4–H5_Å": 2.24, "forming_H5–O32_Å": 1.0, "bonded": "C to 1 Ir; H to 1 Ir; O to 2 Ir"}}, "at_the_top": {"bonds_to_the_slab_Å": {"C4–Ir(s)": [2.16], "H7–Ir(s)": [1.96], "O32–Ir(s)": [2.06, 2.08]}, "own_bonds_Å": {"Ir1–C2": 2.1, "Ir1–C4": 2.29, "C2–C4": 1.47, "C4–C6": 1.53, "C6–C9": 1.53, "Ir1–C12": 2.14, "C9–C12": 1.51, "Ir1–C14": 2.14, "C12–C14": 1.43, "C14–C16": 1.53, "C2–C19": 1.52, "C16–C19": 1.54, "Ir1–C22": 2.31, "Ir1–C24": 2.18, "C22–C24": 1.44, "Ir1–C26": 2.2, "C24–C26": 1.44, "Ir1–C28": 2.26, "C26–C28": 1.43, "Ir1–C30": 2.35, "C22–C30": 1.41, "C28–C30": 1.44}, "bader_charge_e": -0.31, "bader_charges_e": {"Ir1": 0.59, "C2": -0.09, "C4": -0.29, "C6": 0.03, "C9": 0.05, "C12": -0.08, "C14": -0.08, "C16": 0.05, "C19": 0.05, "C22": -0.08, "C24": -0.11, "C26": -0.09, "C28": -0.11, "C30": -0.07, "O32": -0.85}, "work_function_eV": {"clean": 5.75, "with_it": 4.21}, "d_band_centre_of_the_bonded_atoms_when_clean_eV": -2.13, "largest_move_of_a_slab_atom_Å": 0.15, "wavenumbers_cm-1": "1303i 24 34 38 58 65 106 116 126 174 196 204 247 274 285 297 310 327 343 350 385 408 483 502 509 530 565 577 596 672 685 749 794 801 806 809 811 815 828 834 852 883 889 897 909 940 959 978 982 990 997 1005 1033 1039 1043 1079 1102 1129 1140 1166 1179 1198 1202 1236 1238 1267 1272 1301 1304 1322 1327 1333 1338 1348 1390 1409 1414 1424 1430 1457 2433 2899 2907 2923 2949 2951 2960 2983 2993 3007 3026 3098 3105 3130 3151 3156", "structure_Å": "Ir1 0.00 0.00 3.99; C2 1.74 -0.59 2.98; H3 1.54 -1.51 2.41; C4 1.38 0.65 2.29; H5 -0.04 1.08 2.28; C6 2.14 1.91 2.73; H7 2.20 2.68 1.90; H8 3.19 1.66 2.94; C9 1.45 2.69 3.86; H10 2.17 3.37 4.34; H11 0.66 3.32 3.41; C12 0.81 1.77 4.87; H13 0.06 2.26 5.51; C14 1.48 0.62 5.40; H15 1.16 0.30 6.40; C16 2.92 0.24 5.06; H17 3.37 -0.25 5.94; H18 3.52 1.15 4.89; C19 2.98 -0.71 3.86; H20 3.02 -1.76 4.21; H21 3.89 -0.56 3.25; C22 -2.20 0.09 4.69; H23 -2.72 1.02 4.92; C24 -1.35 -0.65 5.58; H25 -1.15 -0.40 6.62; C26 -0.87 -1.81 4.89; H27 -0.25 -2.61 5.30; C28 -1.37 -1.74 3.55; H29 -1.20 -2.46 2.75; C30 -2.21 -0.58 3.45; H31 -2.73 -0.25 2.55; O32 -1.03 1.76 1.59; Ir(s) 1.29 0.42 0.14; Ir(s) 2.63 2.81 -0.01; Ir(s) -1.47 0.44 0.05; Ir(s) -0.14 2.80 0.05"}}, "notes": ["Ir(cod)(Cp)* is taken as it lands from the gas, with no full bond from its Ir to the slab. A form with one may be much lower, and may be the one in which it lands on another face.", "Whatever has over nine atoms other than H is in a wider cell than the rest. Each energy is taken against its own cell's clean slab."], "doubts": ["Some of these results are doubtful; see the notes after them."], "notes_on_the_results": {"doubts": ["Ir(cyclo[CCH2CH2CHCHCH2CH2CH])(Cp)* has a ring that lies on the slab, and holds its Ir by only one carbon, so it's well on the way to splitting."]}, "run_times": ["a search for a fragment's poses with the learned potential PET-MAD (181 atoms): 1,373 s on 16 vCPUs (AMD EPYC).", "a search for a step's saddles with the learned potential PET-MAD (182 atoms): 5,253 s on 16 vCPUs (AMD EPYC).", "rev-vdW-DF2 search for a saddle and its ends in our DFT code, with the learned potential PET-MAD choosing the steps (182 atoms): 6,912 s on 16 vCPUs (AMD EPYC).", "rev-vdW-DF2 relaxation of a slab in our DFT code (150 atoms): 177 s on 16 vCPUs (AMD EPYC).", "a run of our DFT code that needed more memory, 2 runs (150 to 182 atoms): 260 to 443 s each on 16 vCPUs (AMD EPYC).", "rev-vdW-DF2 single point on a slab in our DFT code, with a search for lower electronic states, 2 runs (150 to 182 atoms): 962 to 1,294 s each on 32 vCPUs (AMD EPYC).", "r²SCAN+rVV10 single point on a slab in our DFT code, with a search for lower electronic states, 2 runs (150 to 182 atoms): 475 to 1,016 s each on 16 vCPUs (AMD EPYC).", "optB88-vdW single point on a slab in our DFT code, with a search for lower electronic states, 2 runs (150 to 182 atoms): 189 to 348 s each on 16 vCPUs (AMD EPYC).", "RPBE single point on a slab in our DFT code, with a search for lower electronic states, 2 runs (150 to 182 atoms): 123 to 350 s each on 16 vCPUs (AMD EPYC).", "rev-vdW-DF2 single point on a slab in our DFT code, with a search for lower electronic states (150 atoms): 111 s on 16 vCPUs (AMD EPYC).", "searches for saddles and their ends with a learned potential, and not DFT (182 atoms): 9 s on one shared H100.", "rev-vdW-DF2 force constants of an adsorbate by finite differences in our DFT code, 6 runs (182 atoms): 2,648 to 3,877 s each on 16 vCPUs (AMD EPYC)."]}